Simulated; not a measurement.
{"formula": "AlCl4", "space_group": "P-1", "property": "effective masses", "method": {"name": "r²SCAN+rVV10 without spin–orbit coupling or phonons, as the bare bands' conductivity masses, averaged over each edge's carriers at 300 K", "program": "The DFT code and BoltzTraP2 26.3.1"}, "notes": ["A carrier's mass is the harmonic mean over directions.", "The distance to the next band is the least at one k-point, among the states within 0.1 eV of the edge.", "A density-of-states mass gives the effective density of states at 300 K, and can lie under the conductivity mass where a band isn't parabolic.", "Values are capped at 50 mₑ. A heavier mass is only rough, and the interpolation's noise can make it far too light.", "Coordinates of k are in the reciprocal axes of the conventional cell.", "The remaining notes are on the crystal's structure and ground state.", "The gap of a halide in r²SCAN+rVV10 is typically 25 to 35% too narrow, by our tests."], "caution": "Some of these results are doubtful; see the notes after them.", "structure": {"cell": {"a": 6.291, "b": 6.606, "c": 6.882, "alpha": 89.6, "beta": 93.16, "gamma": 68.92}, "sites": [["Al", "2i", 0.2309, 0.0354, 0.4079], ["Cl", "2i", -0.0126, 0.2005, 0.626], ["Cl", "2i", 0.1724, 0.1586, 0.1204], ["Cl", "2i", 0.3369, 0.5951, 0.9634], ["Cl", "2i", 0.4609, 0.2481, 0.5114]], "relaxed_in": "r²SCAN+rVV10", "starting_structure": "a calculated one from the Open Quantum Materials Database"}, "values": {"electron_mass_mₑ": 30, "electron_masses_by_direction_mₑ": {"at 12° from the normal to the bc plane": 11, "at 20° from c": "over 50", "at 23° from [11−1]": "over 50"}, "electron_density_of_states_mass_mₑ": 22, "effective_density_of_conduction_states_at_300_K_per_cm3": 2.5e+21, "conduction_bottom_at": "zone-boundary point k = (0.5, 0.5, 0)", "distance_to_the_next_conduction_band_eV": 1.69, "hole_mass_mₑ": 3.4, "hole_masses_by_direction_mₑ": {"at 18° from the normal to the ac plane": 1.7, "at 18° from a": 4.3, "normal to the ab plane": 14}, "hole_density_of_states_mass_mₑ": 3.7, "effective_density_of_valence_states_at_300_K_per_cm3": 1.8e+20, "valence_top_at": "Γ", "distance_to_the_next_valence_band_eV": 0.22}, "ground_state": {"method": "r²SCAN+rVV10", "program": "dft", "energy_above_hull_meV_per_atom": 58, "magnetic_order": "none"}, "notes_on_the_results": {"notes": ["Electrons, whose edge lies at the zone-boundary point k = (0.5, 0.5, 0): 11.2 mₑ at 12° from the normal to the bc plane, 140 at 20° from c and 190 at 23° from [11−1], with a harmonic mean of 29.6. Their density-of-states mass, with all bands and valleys, is 21.5 mₑ. At the edge's own wavevector, the next band lies 2.52 eV higher. Among the states within 0.1 eV of the edge, that vertical distance falls to about 1.69 eV.", "HSE06 puts the conduction bottom near k = (0.31, 0.13, −0.01), so the electrons' masses may differ from these.", "The remaining notes are on the crystal's structure and ground state.", "The crystal's relaxation moved far from the starting structure.", "Another structure of this formula, one from OQMD in space group C2/m, lies 25 meV per atom below the crystal."], "on_the_method": {"known_error": "We have no test on bands as narrow as its electrons' and holes', whose masses depend strongly on the functional, and whose real carriers often hop as small polarons."}}, "run_times": {"this_property": ["r²SCAN+rVV10 single point with band energies, 5 runs (10 atoms, 48 k-points): from 7 s (bands at 32 k-points) to 18 s (bands at 320 k-points) on 16 vCPUs (Intel Xeon), summing to 61 s.", "r²SCAN+rVV10 single point with band energies (10 atoms, 48 k-points, bands at 1 k-point): 14 s on 4 vCPUs (Intel Xeon).", "BoltzTraP2, band interpolation and Boltzmann transport (10 atoms, 3 bands, 404 irreducible k-points): 4 s on 4 vCPUs (AMD EPYC).", "Together these used 17 vCPU-minutes."]}}